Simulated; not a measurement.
{"what": "The least recoil energy that knocks H off a surface, as in sputtering and in the ion step of plasma atomic layer etching", "surface": "hydroxylated β-Ga₂O₃(010), with 5.8 terminal OH and 5.8 bridging OH per nm²", "kick": "It's given to the H atom, along the outward normal.", "series": "Other records change the material, its ending, the modifier, its coverage, the kicked atoms or the angle.", "method": "Born–Oppenheimer molecular dynamics in plane-wave PAW DFT, with r²SCAN in VASP, a cutoff of 400 eV and no dipole correction. It has Γ alone, Gaussian smearing of 0.08 eV, whose free energy it follows, and the PAW files Ga_d, H and O.", "search": "The kicked atoms are given one common velocity, and the rest start still, at 0 K. Velocity Verlet moves them on VASP's forces, with no thermostat and a time step that keeps each move under about 0.1 Å. As bonds stretch, the electrons are solved again from spin-polarised starts, and a lower state is taken. A trial near the threshold then goes back to about where that state became the lower. The energy that it still gains is added to the outward motion of the kicked atoms and their ligands. A trial ends once the leading atom has turned back, or has come clear, with whatever it carries, by 2.5 Å more than the covalent radii's sum and at least 4 Å, or by 0.8 Å less once it's over the whole slab and pulled by under 0.2 eV/Å. One that does neither in 1.6 ps or 700 steps, or that nears the slab's next image, counts as not leaving. One that is clear counts as leaving if it has energy to spare. That is its kinetic energy along the normal, less the binding that remains and the numerical drift of the total energy, of which a hot molecule, or one with atoms that weren't kicked, is charged only its rise's share. The binding comes from the slab and the fragment calculated apart, each neutral and as it stands. Kicks are tried until one that takes it off and one that doesn't lie within 6%. That assumes that a stronger kick never does less, which can fail where the atom runs into others or can take them with it. Where that seemed likely, a weaker kick was tried too.", "limits": "This is one site and one direction, and counts only the first flight. What leaves is taken to be neutral, and the electrons stay in their lowest state that was found. Their total spin is free to change, which a real flight may be too quick for, and would then cost more. There are no vibrations, which would spread the threshold, and no spin–orbit coupling, which would lower it for a heavy open-shell atom. It isn't the ion energy at which sputtering begins, since an ion passes on only part of its energy, and that has to be turned outwards.", "check_against_measurements": "Three thresholds in r²SCAN were checked against electron-beam damage. A threshold's largest part is the energy to free an atom, which was checked by 24 elements' cohesive energies, without zero-point or spin–orbit terms. In r²SCAN those are a mean of 0.36 eV (6%) off, and the differences between elements 0.51 eV (25%), of which 94% have the right sign. The three thresholds meet the marks that were set beforehand, and those differences miss theirs, of 20%. Neither check has a surface of this sort, so it's unchecked.", "slab": "Ga₄₈H₃₂O₈₈, over 137 Å². The slab was cut from the bulk crystal, with 6 planes, of which the lowest 2 are held. Water was split on it, at places that were sought with the learned potential PET-MAD and ranked in r²SCAN+rVV10. Its back has the same ending, which is held too. Its lattice is r²SCAN+rVV10's, from our DFT code. Its free atoms were relaxed in r²SCAN in VASP, to a largest force of 0.03 eV/Å.", "threshold_in_r²SCAN": {"eV": 5.55, "between_eV": [5.406, 5.703], "found": "as the middle of those two kicks, to within 2.7%", "the_H_leaves_just_above_it_as": "H", "ratio_to_the_frozen_removal_energy": 1.03}, "the_kicked_atoms": {"about": "In r²SCAN, before the kick. Bonds are judged by distance, up to 1.25 times the covalent radii's sum, but none is counted between a compound's cations, and only one for an H on a non-metal. Bader's charges scatter by about 0.1 e between like atoms.", "kicked_mass_Da": 1.0, "depth_of_the_H_under_the_highest_atom_Å": 0.0, "bonds_to_the_rest_Å": {"H–O": [0.96]}, "Bader_charges_e": {"the_kicked_H": 0.64, "mean_of_the_atoms_that_hold_it": {"O": -1.32}}, "the_slab's_gap_on_these_k_points_eV": 3.4}, "frozen_removal_energy": {"about": "The energy to take the kicked atoms far away with every atom frozen, theirs and the slab's, as single points on the r²SCAN structure. The slab and the free atoms are each neutral, and each the lowest that a few starting spins led to. The other methods start from r²SCAN's electronic states, and only rVV10 has long-range dispersion. Nothing relaxes, so it's more than a desorption energy.", "eV": {"r²SCAN": 5.37, "r²SCAN+rVV10": 5.4, "PBEsol": 5.68, "RPBE": 5.22, "HSE06": 5.4}, "the_methods": "agree that it costs energy", "spread_eV": 0.46, "spread_%_of_r²SCAN's": 8.6, "moments_in_r²SCAN_μB": {"free H": 1, "the slab that is left": 1.0}}, "trials_in_r²SCAN": [{"kick_eV": 5.406, "outcome": "the H turned back", "after_fs": 28, "steps_calculated": 33, "highest_rise_Å": 1.67, "gained_by_changes_of_spin_state_eV": 0.01, "drift_of_the_total_energy_%_of_the_kick": 0.7}, {"kick_eV": 5.703, "outcome": "H leaves", "after_fs": 24, "steps_calculated": 34, "highest_rise_Å": 2.56, "kinetic_energy_along_the_normal_eV": 0.2, "binding_that_remains_eV": 0.02, "spare_eV": 0.14, "gained_by_changes_of_spin_state_eV": 0.02, "drift_of_the_total_energy_%_of_the_kick": 0.8}, {"kick_eV": 7.821, "outcome": "H leaves", "after_fs": 9, "steps_calculated": 30, "highest_rise_Å": 2.4, "kinetic_energy_along_the_normal_eV": 2.42, "binding_that_remains_eV": 0.03, "spare_eV": 2.34, "gained_by_changes_of_spin_state_eV": 0.03, "drift_of_the_total_energy_%_of_the_kick": 0.6}], "the_slowest_flight_that_left": {"about": "In r²SCAN, after the kick of 5.703 eV. The rise, the kinetic energy and the pull are along the normal, for the centre of mass of the kicked atoms with any ligands that hung on them, less any that have broken away. Their moment is that within the PAW spheres, which hold only part of it.", "columns": ["fs", "rise_Å", "kinetic_energy_eV", "the_cell's_potential_energy_eV", "pull_back_eV_per_Å", "moment_μB"], "rows": [[1.79, 0.53, 3.18, 2.53, 5.81, 0.0], [4.55, 1.04, 1.04, 4.56, 2.25, 0.28], [9.21, 1.54, 0.4, 5.17, 0.6, 0.35], [15.95, 2.05, 0.24, 5.37, 0.15, 0.38], [23.96, 2.56, 0.2, 5.42, 0.02, 0.38]], "hardest_pull_eV_per_Å": 6.04, "at_a_rise_of_Å": 0.35, "as_H_comes_clear": {"angle_from_the_normal_deg": 17, "kinetic_energy_of_its_sideways_motion_eV": 0.02, "kinetic_energy_of_the_slab_eV": 0.1, "largest_move_of_an_atom_of_the_slab_Å": 0.33}}, "least_energy_of_a_particle_that_could_give_the_kick": {"about": "By the kinematics of one elastic head-on collision, from the r²SCAN threshold. They hold only for one direct hit from behind the atom, as by an electron that has crossed a thin foil, and aren't thresholds for a plasma's ions.", "an_ion_eV": {"He": 8.64, "Ne": 30.6, "Ar": 57.8, "Kr": 118.0, "Xe": 184.0}, "an_electron_keV": 2.55}, "tests_of_the_method": {"The frozen removal energy in r²SCAN on a shifted 2×2 mesh": {"eV": 5.37, "difference_eV": 0.0, "difference_%": 0.0}}, "structure": {"about": "In Å, with atoms counted from 0.", "cell": [[11.595, 0.0, 0.0], [-2.913, 11.854, 0.0], [0.0, 0.0, 25.8]], "symbols": ["H", "H", "H", "H", "H", "H", "H", "H", "O", "O", "O", "O", "O", "O", "O", "O", "H", "H", "H", "H", "H", "H", "H", "H", "Ga", "Ga", "Ga", "Ga", "O", "O", "O", "O", "O", "O", "O", "O", "O", "O", "O", "O", "Ga", "Ga", "Ga", "Ga", "Ga", "Ga", "O", "O", "Ga", "Ga", "Ga", "O", "Ga", "O", "O", "O", "O", "O", "Ga", "Ga", "O", "O", "O", "O", "O", "O", "O", "O", "O", "O", "Ga", "Ga", "Ga", "Ga", "O", "O", "O", "O", "O", "O", "Ga", "Ga", "Ga", "Ga", "Ga", "Ga", "Ga", "Ga", "O", "O", "O", "O", "O", "O", "Ga", "Ga", "Ga", "Ga", "O", "O", "O", "O", "O", "O", "O", "O", "O", "O", "Ga", "Ga", "O", "O", "O", "O", "O", "Ga", "O", "Ga", "Ga", "Ga", "O", "O", "Ga", "Ga", "Ga", "Ga", "Ga", "Ga", "O", "O", "O", "O", "O", "O", "O", "O", "O", "O", "O", "O", "Ga", "Ga", "Ga", "Ga", "H", "H", "H", "H", "H", "H", "H", "H", "O", "O", "O", "O", "O", "O", "O", "O", "H", "H", "H", "H", "H", "H", "H", "H"], "positions": [[0.086, 2.013, 2.0], [5.876, 2.017, 2.003], [9.279, 5.826, 2.08], [3.481, 5.823, 2.08], [0.776, 6.104, 2.14], [6.575, 6.106, 2.142], [8.938, 9.467, 2.337], [3.143, 9.469, 2.338], [2.661, 6.245, 2.366], [8.458, 6.245, 2.366], [-0.102, 5.953, 2.536], [5.697, 5.956, 2.538], [8.56, 10.249, 2.75], [2.764, 10.25, 2.752], [-0.211, 1.915, 2.909], [5.583, 1.913, 2.912], [-0.789, 7.461, 3.334], [5.008, 7.463, 3.335], [-1.98, 11.414, 3.382], [3.818, 11.414, 3.382], [10.461, 0.448, 3.402], [4.661, 0.448, 3.402], [10.173, 3.206, 3.567], [4.384, 3.201, 3.571], [2.827, 6.977, 3.999], [8.624, 6.977, 4.0], [0.117, 4.928, 4.009], [5.914, 4.929, 4.009], [-1.32, 7.886, 4.054], [4.476, 7.888, 4.054], [1.466, 0.061, 4.066], [7.262, 0.062, 4.067], [7.098, 11.827, 4.137], [1.3, 11.826, 4.138], [4.306, 3.982, 4.152], [10.102, 3.982, 4.155], [7.344, 3.789, 4.156], [1.547, 3.789, 4.156], [7.172, 8.075, 4.206], [1.374, 8.075, 4.206], [7.506, 9.922, 4.244], [1.709, 9.922, 4.244], [1.116, 1.959, 4.26], [6.912, 1.959, 4.261], [2.921, 4.041, 5.534], [8.717, 4.042, 5.535], [2.857, 5.961, 5.554], [8.654, 5.961, 5.554], [-0.03, 7.827, 5.558], [5.768, 7.827, 5.558], [-1.381, 10.825, 5.586], [0.06, 5.902, 5.586], [4.416, 10.825, 5.586], [5.857, 5.903, 5.587], [2.686, 2.036, 5.598], [8.483, 2.036, 5.598], [0.17, 9.834, 5.603], [5.967, 9.835, 5.604], [10.034, 1.049, 5.644], [4.236, 1.048, 5.644], [8.632, 9.941, 5.747], [2.834, 9.941, 5.747], [0.026, 1.931, 5.768], [5.823, 1.93, 5.769], [-1.292, 7.881, 7.05], [4.505, 7.881, 7.05], [4.149, 3.98, 7.055], [9.946, 3.98, 7.055], [-1.399, 11.808, 7.172], [4.398, 11.808, 7.173], [2.896, 6.998, 7.089], [8.693, 6.999, 7.089], [-0.035, 4.844, 7.078], [5.763, 4.844, 7.079], [1.541, 3.844, 7.145], [7.338, 3.844, 7.145], [1.331, 8.02, 7.153], [7.128, 8.02, 7.154], [10.072, 0.051, 7.199], [4.274, 0.051, 7.2], [7.355, 9.998, 7.23], [1.557, 9.998, 7.231], [1.326, 1.862, 7.235], [7.124, 1.862, 7.235], [2.988, 4.033, 8.578], [8.786, 4.034, 8.578], [5.663, 7.832, 8.588], [-0.134, 7.832, 8.588], [5.848, 5.913, 8.582], [0.051, 5.913, 8.582], [0.098, 9.803, 8.684], [5.895, 9.803, 8.684], [2.773, 2.057, 8.687], [8.571, 2.057, 8.687], [4.35, 1.052, 8.76], [10.147, 1.052, 8.759], [-1.469, 10.825, 8.75], [4.329, 10.825, 8.75], [2.814, 5.958, 8.618], [8.611, 5.958, 8.618], [0.171, 1.918, 8.769], [5.968, 1.918, 8.769], [2.712, 9.948, 8.777], [8.51, 9.948, 8.777], [4.291, 4.019, 10.029], [10.089, 4.019, 10.029], [4.386, 7.841, 10.06], [-1.412, 7.842, 10.06], [5.882, 4.908, 10.108], [0.084, 4.908, 10.108], [1.248, 7.944, 10.208], [7.045, 7.945, 10.208], [1.639, 3.917, 10.203], [7.436, 3.917, 10.203], [4.262, 0.023, 10.289], [2.8, 6.946, 10.178], [10.06, 0.023, 10.289], [8.597, 6.946, 10.178], [1.459, 9.944, 10.28], [7.256, 9.944, 10.28], [-1.432, 11.836, 10.311], [4.365, 11.836, 10.311], [1.4, 1.912, 10.297], [7.198, 1.912, 10.298], [3.215, 4.003, 11.555], [9.013, 4.003, 11.555], [5.499, 7.85, 11.583], [-0.299, 7.85, 11.583], [5.842, 9.695, 11.639], [0.045, 9.695, 11.639], [8.578, 2.173, 11.676], [2.78, 2.172, 11.676], [0.011, 1.978, 11.685], [5.808, 1.978, 11.685], [5.901, 5.951, 11.65], [0.103, 5.951, 11.65], [2.861, 5.892, 11.735], [8.659, 5.892, 11.735], [2.737, 9.906, 11.808], [8.534, 9.907, 11.808], [4.205, 1.015, 11.858], [10.002, 1.016, 11.858], [-1.4, 10.809, 11.864], [4.397, 10.809, 11.864], [5.72, 2.767, 12.26], [-0.077, 2.767, 12.26], [5.45, 5.448, 12.374], [-0.347, 5.448, 12.374], [3.398, 6.412, 12.416], [9.196, 6.412, 12.415], [2.197, 10.338, 12.522], [7.994, 10.339, 12.522], [4.556, 4.046, 12.909], [10.353, 4.047, 12.909], [4.431, 7.512, 13.077], [-1.369, 7.512, 13.076], [1.504, 11.838, 13.333], [7.301, 11.838, 13.333], [-1.236, 11.536, 13.509], [4.561, 11.535, 13.509], [4.035, 8.292, 13.485], [-1.767, 8.292, 13.481], [0.622, 11.684, 13.729], [6.418, 11.685, 13.728], [6.648, 0.091, 13.807], [0.852, 0.092, 13.807], [4.264, 4.019, 13.828], [10.062, 4.022, 13.828]], "held_atoms": [0, 1, 2, 3, 4, 5, 6, 7, 8, 9, 10, 11, 12, 13, 14, 15, 16, 17, 18, 19, 20, 21, 22, 23, 24, 25, 26, 27, 28, 29, 30, 31, 32, 33, 34, 35, 36, 37, 38, 39, 40, 41, 42, 43, 44, 45, 46, 47, 48, 49, 50, 51, 52, 53, 54, 55, 56, 57, 58, 59, 60, 61, 62, 63], "kicked_atoms": [166], "direction_of_the_kick": [0, 0, 1], "moves_of_over_0.2_Å_by_the_end_of_the_trial_at_5.703_eV": {"H 144": [0.19, -0.18, 0.2], "O 152": [-0.02, 0.0, 0.21], "H 166": [0.5, 0.07, 2.56]}}, "run_times": ["r²SCAN relaxation in VASP (168 atoms): 1,796 s on 32 vCPUs (AMD EPYC).", "single point in VASP (r²SCAN), 6 runs (167 to 168 atoms): 209 to 1,409 s each on 32 vCPUs (AMD EPYC, Intel Xeon).", "single points of a free atom or molecule in VASP, in several spin states (r²SCAN) (1 atoms): 19 s on 16 vCPUs (Intel Xeon).", "a leg of a r²SCAN trajectory in VASP, 6 runs (168 atoms): 1,287 to 4,687 s each on 32 vCPUs (AMD EPYC, Intel Xeon).", "single points in VASP (r²SCAN, r²SCAN+rVV10, PBEsol, RPBE), 2 runs (167 to 168 atoms): 265 to 1,196 s each on 32 vCPUs (AMD EPYC).", "single points of a free atom or molecule in VASP, in several spin states (r²SCAN, r²SCAN+rVV10, PBEsol, RPBE) (1 atoms): 44 s on 16 vCPUs (Intel Xeon).", "r²SCAN single point in VASP, with Bader's charges by critic2 (168 atoms): 175 s on 32 vCPUs (AMD EPYC).", "single points in VASP (r²SCAN, HSE06), 2 runs (167 to 168 atoms): 1,452 to 4,928 s each on 32 vCPUs (AMD EPYC).", "single points of a free atom or molecule in VASP, in several spin states (r²SCAN, HSE06) (1 atoms): 64 s on 16 vCPUs (AMD EPYC)."]}